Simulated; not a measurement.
{"material": "amorphous Ge₂₇Se₄₅Te₂₈", "family": "selector and phase-change alloys", "design": {"base": "Se", "second": "Te", "second_percent": 28, "third": "Ge", "third_percent": 27, "fourth": null, "fourth_percent": 0}, "nominal_atomic_percent": {"Ge": 27.0, "Se": 45.0, "Te": 28.0}, "method": "One cell of this glass, which learned potentials quenched from the melt and DFT then relaxed. One cell's values scatter about the glass's. The melts were cooled under a load, which was chosen to bring six trial glasses near their measured densities. So fast a quench leaves more disorder than a real glass has, and the composition may really crystallise or unmix. VASP then calculated the cells in r²SCAN+rVV10 at one k-point, without spin. A learned potential proposes how the ions follow a strain or a field, and directions in which it slides are pinned. That can leave one cell's modulus a fifth too high. The moduli are Voigt's averages, an upper bound. Neighbours are counted within 0.4 Å of the sum of their covalent radii but not across four-membered rings, and their means are over the atoms. The mean bond length averages each kind of bond's median. The formation energy is from the elements' crystals and molecules, with no correction. The electrons' responses are plain r²SCAN's. The spectrum is of independent electrons on a finer mesh, with the empty bands raised by HSE06's shift. Tauc's line is fitted where α is 100,000 to 400,000 per cm. The index is at 1550 nm, from that spectrum alone. The index leaves out the defects' absorption, below the Tauc gap or under 0.25 eV in r²SCAN. A nearly gapless cell's index can be a fifth from the others'.", "check_against_measurements": {"summary": "Against measurements on chalcogenide films and glasses, this method's mean error, and its root-mean-square error in a change, were: density 3% low and 4% (32 cases, and 1 with no value); Young's modulus 14% low and 20% (32 cases); index 7% high and 11% (18 cases); dielectric constant κ 4% high and 24% (8 cases, and 2 with no value); Tauc gap 22% low and 29% (27 cases). Over amorphous materials of all sorts, they were 1% high and 2% for 50 bond lengths, and 1% high and 13% for 53 coordination numbers. Between like materials the Tauc gap did no better than predicting no change. There were too few cases to judge dielectric constant κ. No formation energy or thermal conductivity was compared.", "properties": {"density": {"bar": "met", "least_change_taken_as_resolved": "10%"}, "Young's modulus": {"bar": "missed, with an error in a change of 20%, against a bar of 13% and 44% for predicting no change", "least_change_taken_as_resolved": "22%"}, "refractive index": {"bar": "missed, with an error in a change of 11%, against a bar of 3.5% and 22% for predicting no change", "least_change_taken_as_resolved": "13%"}, "mean bond length": {"bar": "missed, with an error in a change of 2.7% among films, against a bar of 2% and 22% for predicting no change", "least_change_taken_as_resolved": "4%"}, "mean coordination number": {"bar": "missed, with an error in a change of 13% (15% among films), against a bar of 10% and 69% for predicting no change", "least_change_taken_as_resolved": "17%"}}, "failed": {"Tauc gap, between like materials": "an error in a change of 29%, against a bar of 9% and 24% for predicting no change"}}, "atoms_in_the_cell": {"Ge": 27, "Se": 45, "Te": 28}, "density_g_per_cm3": 4.607, "youngs_modulus_gpa": 14.822, "mean_coordination": 2.54, "mean_bond_length_angstrom": 2.476, "formation_energy_ev_per_atom": -0.106, "bulk_modulus_gpa": 12.35, "shear_modulus_gpa": 5.701, "failures": [], "structure_from_the_learned_potential": {"cubic_cell_side_angstrom": 14.692, "positions_angstrom": {"Ge": [[9.646, 7.209, 0.797], [5.137, 6.756, 7.071], [6.066, 0.813, 5.516], [12.749, 14.268, 12.446], [2.372, 8.027, 5.193], [7.829, 10.267, 1.644], [14.336, 2.713, 8.294], [10.673, 6.113, 11.963], [2.966, 1.979, 7.043], [2.722, 12.182, 9.698], [4.992, 3.041, 7.917], [4.813, 9.254, 10.389], [14.326, 11.044, 10.97], [5.494, 12.881, 1.181], [13.251, 7.784, 11.65], [13.069, 1.529, 2.245], [5.652, 1.216, 1.091], [11.123, 9.698, 2.919], [2.015, 7.44, 1.707], [0.757, 2.896, 14.58], [12.503, 12.976, 4.072], [6.152, 10.57, 13.313], [2.243, 0.412, 8.795], [9.916, 0.826, 12.572], [10.812, 5.858, 4.032], [2.614, 5.348, 0.451], [10.992, 4.414, 8.761]], "Se": [[3.701, 0.953, 5.049], [13.428, 9.836, 12.817], [2.783, 6.925, 7.275], [3.509, 6.853, 3.478], [1.779, 11.645, 11.782], [10.319, 5.179, 1.792], [6.5, 10.801, 10.945], [5.69, 10.874, 2.427], [9.051, 5.111, 5.472], [5.91, 4.633, 6.404], [10.841, 12.911, 5.789], [5.364, 3.324, 10.211], [12.765, 4.681, 4.723], [4.686, 12.405, 13.709], [12.766, 5.967, 13.09], [1.948, 3.512, 1.837], [0.863, 1.808, 10.147], [13.336, 4.74, 9.015], [10.748, 13.474, 13.456], [1.143, 3.381, 6.532], [8.341, 10.975, 14.145], [1.408, 4.706, 13.152], [7.416, 14.258, 1.216], [13.175, 10.803, 3.343], [6.521, 1.239, 7.79], [11.253, 7.764, 10.336], [1.329, 13.035, 7.969], [8.827, 6.767, 13.294], [0.046, 7.576, 5.132], [11.95, 1.681, 11.657], [14.368, 14.119, 14.216], [1.408, 0.819, 13.523], [4.895, 5.247, 0.204], [10.97, 8.145, 4.696], [7.671, 7.899, 1.919], [0.564, 0.705, 2.776], [11.301, 8.889, 0.695], [3.934, 14.474, 1.96], [9.216, 2.281, 14.344], [3.474, 10.148, 8.664], [9.341, 11.251, 3.164], [4.03, 14.132, 10.061], [13.113, 2.918, 0.331], [0.5, 7.526, 10.298], [9.832, 4.214, 10.854]], "Te": [[7.728, 9.808, 7.312], [13.182, 13.172, 10.189], [10.224, 2.205, 7.623], [11.367, 14.239, 2.117], [7.271, 3.502, 13.282], [9.931, 6.444, 7.458], [6.275, 8.295, 5.394], [7.935, 0.172, 10.983], [7.735, 2.175, 4.095], [0.11, 14.03, 4.865], [14.264, 7.447, 2.616], [6.001, 3.469, 2.366], [11.583, 2.507, 4.064], [9.646, 14.03, 9.041], [6.141, 7.098, 9.577], [14.327, 9.473, 8.859], [6.174, 12.075, 7.346], [5.493, 8.094, 14.025], [3.312, 8.329, 12.332], [12.672, 0.933, 7.402], [5.276, 1.601, 13.244], [7.131, 13.227, 5.039], [3.081, 10.568, 5.193], [1.743, 11.367, 2.923], [11.716, 10.973, 7.341], [2.519, 9.837, 0.775], [4.172, 5.52, 10.888], [9.839, 11.158, 9.368]]}}, "structure_relaxed_by_dft": {"cubic_cell_side_angstrom": 14.851, "positions_angstrom": {"Ge": [[9.813, 7.247, 0.871], [5.139, 6.875, 7.123], [6.131, 0.862, 5.557], [12.837, 14.415, 12.594], [2.391, 8.126, 5.242], [7.936, 10.326, 1.6], [14.488, 2.659, 8.358], [10.823, 6.202, 12.119], [2.993, 2.001, 7.02], [2.787, 12.348, 9.785], [4.975, 3.117, 7.958], [4.883, 9.415, 10.493], [14.56, 11.18, 11.147], [5.627, 12.965, 1.17], [13.41, 7.891, 11.771], [13.222, 1.571, 2.308], [5.791, 1.173, 1.05], [11.249, 9.832, 2.902], [1.984, 7.467, 1.764], [0.736, 2.894, 14.759], [12.492, 13.137, 4.15], [6.22, 10.604, 13.457], [2.366, 0.401, 8.784], [9.984, 0.743, 12.844], [11.042, 5.964, 4.156], [2.584, 5.376, 0.482], [11.23, 4.539, 8.865]], "Se": [[3.794, 1.041, 5.002], [13.731, 9.911, 12.984], [2.788, 7.012, 7.346], [3.416, 6.792, 3.568], [1.857, 11.881, 11.9], [10.485, 5.242, 1.932], [6.528, 10.981, 11.083], [5.824, 10.954, 2.438], [9.262, 5.333, 5.651], [5.985, 4.742, 6.551], [10.824, 12.926, 5.848], [5.284, 3.385, 10.28], [13.019, 4.844, 4.877], [4.739, 12.441, 13.897], [12.927, 6.061, 13.219], [1.976, 3.495, 1.847], [0.957, 1.771, 10.145], [13.592, 4.72, 9.156], [10.893, 13.537, 13.649], [1.019, 3.187, 6.453], [8.43, 11.065, 14.272], [1.342, 4.735, 13.355], [7.547, 14.36, 1.081], [13.252, 11.029, 3.314], [6.5, 1.299, 7.847], [11.34, 7.956, 10.563], [1.438, 13.168, 8.01], [8.992, 6.704, 13.546], [0.029, 7.882, 5.231], [11.972, 1.653, 11.866], [14.477, 14.269, 14.335], [1.38, 0.814, 13.695], [4.858, 5.308, 0.096], [11.183, 8.289, 4.711], [7.785, 7.948, 1.897], [0.427, 0.394, 2.708], [11.438, 8.955, 0.702], [4.075, 14.587, 1.933], [9.241, 2.262, 14.563], [3.581, 10.326, 8.755], [9.402, 11.288, 3.174], [4.133, 14.282, 10.09], [13.253, 2.914, 0.357], [0.431, 7.631, 10.316], [10.011, 4.326, 10.933]], "Te": [[7.693, 9.926, 7.186], [13.249, 13.222, 10.358], [10.481, 2.504, 7.447], [11.285, 14.602, 2.405], [7.367, 3.519, 13.41], [10.263, 6.638, 7.617], [6.368, 8.26, 5.355], [7.973, 0.057, 11.28], [7.817, 2.227, 4.138], [14.666, 14.345, 4.983], [14.405, 7.654, 2.721], [6.136, 3.434, 2.342], [11.947, 2.582, 4.28], [9.442, 14.155, 9.101], [6.209, 7.27, 9.568], [14.511, 9.674, 8.996], [6.1, 12.158, 7.223], [5.558, 8.088, 14.132], [3.411, 8.499, 12.425], [12.601, 0.892, 8.121], [5.382, 1.602, 13.352], [7.284, 13.481, 5.089], [3.285, 10.597, 5.124], [1.709, 11.324, 3.009], [11.877, 11.109, 7.428], [2.632, 9.857, 0.885], [4.262, 5.658, 10.876], [9.849, 11.366, 9.297]]}}, "run_times": ["melt and quench on a learned NEP in LAMMPS, and an anneal on PET-MAD-S 1.6, 6 runs (100 atoms): 1,009 to 1,097 s each on 4 vCPUs (AMD EPYC).", "r²SCAN+rVV10 relaxation in VASP, 6 runs (100 atoms): 497 to 871 s each on 16 vCPUs (AMD EPYC, Intel Xeon).", "r²SCAN response to a field in VASP, 4 runs (100 atoms): 1,353 to 3,553 s each on 16 vCPUs (AMD EPYC, Intel Xeon).", "r²SCAN+rVV10 force constants in VASP, 4 runs (100 atoms): 562 to 861 s each on 16 vCPUs (AMD EPYC, Intel Xeon).", "r²SCAN+rVV10 elastic constants in VASP, 6 runs (100 atoms): 978 to 1,564 s each on 16 vCPUs (AMD EPYC, Intel Xeon).", "HSE06 levels in VASP, 4 runs (100 atoms): 172 to 226 s each on 16 vCPUs (AMD EPYC, Intel Xeon).", "r²SCAN optical spectrum in VASP, 4 runs (100 atoms): 461 to 946 s each on 16 vCPUs (AMD EPYC, Intel Xeon)."]}